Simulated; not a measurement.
{"formula": "NaAmIrH6", "space_group": "F-43m", "property": "refractive index and optical absorption", "method": {"name": "r²SCAN by independent particles, moved to HSE06's gap, without excitons, local fields, phonons or spin–orbit coupling", "program": "dft", "known_error": "In our test on PbTe, whose gap spin–orbit coupling nearly closes, this method falsely made it a solar cell of 28% efficiency."}, "notes": ["Spin–orbit coupling, which is left out, splits a partly filled f shell, and may change the gap and this spectrum markedly.", "The onsets share the error of HSE06's gap. We have no test on such magnets, and in our tests on four magnetic dioxides of actinides HSE06 missed the measured gap by 0.3 eV on average.", "The remaining notes are on the crystal's structure and ground state.", "Nearly all the compounds of Am from which the hull is built are copies of like elements' compounds, so a missing competing phase is likelier than usual.", "A partly filled 5f shell has several states in r²SCAN, and a calculation can end in one that is up to 0.1 eV per atom above the lowest, with another gap and another ranking of the magnetic orders. In our tests against measurement, r²SCAN bound trivalent americium too weakly, by about 0.8 eV for each Am atom, and tetravalent by 0.4. So it can make americium divalent where it really isn't.", "The ground state's moments on americium are the spins alone, without the orbital moments that spin–orbit coupling brings. In trivalent americium, the usual kind, the orbital moment cancels the spin, so americium may really have no moment.", "r²SCAN puts the filled 5f levels of americium too high and the empty ones too low, so the real gap may be much wider than r²SCAN's.", "With spin–orbit coupling a gap in r²SCAN is usually too narrow, so it needn't be nearer the real one than the gap without.", "r²SCAN can choose the wrong magnetic order, or give one to a crystal that really has none."], "caution": "Some of these results are doubtful; see the notes after them.", "structure": {"cell": {"a": 7.353}, "sites": [["Na", "4a", 0, 0, 0], ["Am", "4b", 0.5, 0.5, 0.5], ["Ir", "4c", 0.25, 0.25, 0.25], ["H", "24g", 0.0219, 0.25, 0.25]], "relaxed_in": "r²SCAN", "starting_structure": "a calculated one, made by putting other elements into a structure from the Materials Project or the Crystallography Open Database, with its cell estimated from like compounds, by learned potentials and a fit to DFT's volumes"}, "values": {"refractive_index_at_long_wavelengths": 2.47, "electronic_permittivity": 6.12, "refractive_index_at_589_nm": 2.06, "abbe_number": null, "onset_of_direct_absorption_at_1_per_μm_eV": 1.23, "onset_above_band_gap_eV": 0.01, "onset_of_direct_absorption_at_10_per_μm_eV": 1.43, "direct_absorption_at_589_nm_per_μm": 19, "efficiency_of_an_ideal_solar_cell_0.5_μm_thick_by_direct_absorption_percent": 32.8}, "ground_state": {"method": "r²SCAN", "program": "dft", "energy_above_hull_meV_per_atom": 0, "magnetic_order": "ferromagnetic"}, "notes_on_the_results": {"notes": ["Spin–orbit coupling takes much of r²SCAN's gap, so this spectrum, which lacks it, may be far from the real one.", "Every transition is moved up by 1.02 eV, which makes the least direct gap 1.23 eV, as in HSE06. That is also its band gap, to within 0.02 eV.", "The transition across r²SCAN's least direct gap, at X, is weak: its Kane energy 2|p|²/m is 0.13 eV, as a mean over polarisations. That is summed over the 2 transitions within about 0.03 eV of the lowest. No transition at that point up to 3.0 eV higher has a mean Kane energy of 1 eV.", "Up to 8 eV, the mean ε₂, smoothed by 0.1 eV, has peaks of 4.0 at 2.0 eV, 2.3 at 3.5 eV, 3.1 at 4.0 eV and 7.5 at 7.5 eV.", "Light of 589 nm lies above the direct gap, so the index there is the real part of a complex one, which we haven't tested and which can change fast with the wavelength. The index doesn't rise from 656 nm to 486, where it is 2.43 and 1.90, so it has no Abbe number.", "Sunlight (AM1.5G) offers 38.8 mA/cm² above the band gap of 1.22 eV, of which a film 500 nm thick on a mirror, with no reflection at its front, absorbs 38.3. With only the radiative loss of a perfect absorber with that gap, a film's efficiency would be 32.8%. That is as uncertain as the absorption near the edge.", "The shift exceeds the gap that it corrects, so the strength of the absorption near the edge is uncertain. Where that absorption is strong, the index is uncertain too, even at long wavelengths. In a magnet one shift for all transitions is crude, and those within an ion's own shell, which colour many such crystals, are missing. With Am, spin–orbit coupling could lower the edge by anything from almost nothing to about 1.2 eV, and no value from this spectrum is corrected for that. If p, d or f levels of Am and Ir form a band edge, spin–orbit coupling mixes them, which can brighten a weak or forbidden transition, though not one that parity forbids. r²SCAN misplaces the f levels of Am, so the transitions from or to them are unreliable."]}, "run_times": {"this_property": ["HSE06 single point, 2 runs (9 atoms, 4×4×4 k-mesh, spin-polarised): 14 s each on 16 vCPUs.", "PBEsol+U single point (9 atoms, 3×3×3 k-mesh, spin-polarised): 4 s on 4 vCPUs (Intel Xeon).", "r²SCAN single point with independent-particle optics, 2 runs (9 atoms, 8×8×8 k-mesh, spin-polarised): 35 s (1 k-point for the optics, 28 empty bands) and 64 s (41 empty bands, k·p interpolation between the k-points) on 4 vCPUs.", "Together these used 14 vCPU-minutes."]}}